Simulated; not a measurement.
{"formula": "Na2UO4", "space_group": "Pccn", "property": "Bader charges", "method": {"name": "r²SCAN, with Bader's analysis of the density", "program": "our DFT code", "known_error": "In our tests on over 100 crystals, our DFT code's and VASP's mean charges of an element differed by 0.01 e in the median, and by about 0.3 e at most, in perchlorates, where our DFT code's match a calculation with all the electrons."}, "notes": ["Sites are numbered by element in the order of the structure's list, and are given only where an element's atoms differ by 0.05 e or more.", "A Bader charge is not an oxidation state: in a salt it's usually smaller, and in an alloy it also counts how the atoms share the space.", "Our own script averages the atoms' charges, and gives any maximum of the density on a bond between two like atoms of a non-metal or metalloid to those atoms.", "The values leave out spin–orbit coupling.", "The remaining notes are on the crystal's structure and ground state.", "A real form can lie above another if it is made at high pressure or temperature. DFT can also misrank two forms, as r²SCAN puts rutile above anatase, and hcp Co above bcc.", "Where empty 5f levels set the gap, that in r²SCAN can be far narrower than a hybrid functional's, and we haven't tested it against measurement.", "With spin–orbit coupling a gap in r²SCAN is usually too narrow, so it needn't be nearer the real one than the gap without."], "caution": "The crystal's structure or ground state is in some doubt; see the notes after the results.", "structure": {"cell": {"a": 5.901, "b": 11.943, "c": 5.905}, "sites": [["Na", "8e", 0.0283, 0.1568, 0.4578], ["U", "4a", 0, 0, 0], ["O", "8e", 0.0716, 0.1556, 0.0337], ["O", "8e", 0.1847, 0.5303, 0.8119]], "relaxed_in": "r²SCAN", "starting_structure": "a measured one from the Crystallography Open Database"}, "values": {"mean_charges_e": {"Na": 0.89, "U": 2.97, "O": -1.19}, "charges_of_unlike_sites_e": {"O1": -1.14, "O2": -1.23}, "mean_basin_volumes_Å3": {"Na": 9.2, "U": 14.4, "O": 17.4}}, "ground_state": {"method": "r²SCAN", "program": "our DFT code", "energy_above_hull_meV_per_atom": 37, "magnetic_order": "none"}, "notes_on_the_results": {"notes": ["The remaining notes are on the crystal's structure and ground state.", "The crystal lies 37 meV per atom above another structure of this formula, one from the Materials Project in space group Pbam."]}, "run_times": {"this_property": ["Our DFT code, r²SCAN single point with Bader charges (28 atoms, 100 k-points): 28 s on 16 vCPUs (AMD EPYC)."]}}